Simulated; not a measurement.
{"formula": "Ir2ZnAl8", "space_group": "C2/m", "property": "Mössbauer parameters", "of": {"nucleus": "193Ir"}, "method": {"name": "r²SCAN", "program": "dft", "known_error": "These runs use's own PAW data, which differ from the ground state's."}, "notes": ["Spin–orbit coupling is left out, which can move the gradients at and beside Ir. In our tests it moved some heavy elements' by next to nothing, and Bi's in Bi₂Se₃ by over half."], "structure": {"cell": {"a": 6.91, "b": 13.967, "c": 4.716, "beta": 132.16}, "sites": [["Ir", "4g", 0, 0.3408, 0], ["Zn", "2a", 0, 0, 0], ["Al", "4h", 0, 0.1021, 0.5], ["Al", "4i", 0.438, 0, 0.6899], ["Al", "8j", 0.2463, 0.3175, 0.7513]], "relaxed_in": "r²SCAN", "starting_structure": "a calculated one from the Alexandria database"}, "values": {"sites": {"Ir": {"isomer_shift_mm_per_s": 0.59, "quadrupole_splitting_mm_per_s": 1.08, "Vzz_1e21_V_per_m2": 6.88, "asymmetry": 0.37, "Vzz_axis": "at 75° to its shortest bond (to Al)"}}}, "ground_state": {"method": "r²SCAN", "program": "dft", "energy_above_hull_meV_per_atom": 41, "magnetic_order": "none"}, "notes_on_the_results": {"notes": ["The parameters are for atoms at rest. Velocities are for the γ ray of 73 keV. The splitting has the sign of eQVzz, for the ground level's tabulated quadrupole moment Q of +751 mb (Stone, IAEA, INDC(NDS)-0833, 2021).", "By Löwdin's projections in the DFT code, Ir's d orbitals hold 8.18 electrons, and dxy + dx²−y² − (dxz + dyz)/2 − dz² is +0.03, with z along the axis of Vzz. These counts move charge from anions to cations, so they compare only between sites with like neighbours, and to about 0.03 electron. A positive imbalance makes Vzz more positive, but uneven p orbitals, which aren't counted, often outweigh it.", "The isomer shift is against Ir metal, from the density at the nucleus by a straight line that is fitted to the measured shifts of 7 sites. So few sites make the known error itself unsure, and five of them are complex ions, which we calculated in salts of our own choice."]}, "run_times": {"this_property": ["r²SCAN single point with electric field gradients (11 atoms, 1,080 k-points): 1.9 min on 4 vCPUs (Intel Xeon).", "r²SCAN single point with electric field gradients on a coarser k-mesh as a check (11 atoms, 540 k-points): 28 s on 4 vCPUs (Intel Xeon).", "r²SCAN single point (11 atoms, 540 k-points): 12 s on 16 vCPUs (AMD EPYC).", "Together these used 13 vCPU-minutes."]}}